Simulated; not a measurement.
{"formula": "SrCo4Al8", "space_group": "I4/mmm", "property": "plasma frequency and Fermi velocity", "method": {"name": "r²SCAN", "program": "The DFT code and BoltzTraP2 26.3.1", "known_error": "In our tests on 28 metals, its plasma frequencies missed the measured ones by 13% in the median and were mostly too high, most of all in the magnets Fe and FeSn, at 1.7 and 2.6 times the measured."}, "notes": ["BoltzTraP2 interpolated the bands from 714 irreducible k-points. The sums over the Fermi surface are at 300 K, without spin–orbit coupling. The plasma frequency is Drude's, unscreened. All electrons are taken to have one mean free path λ, which isn't calculated. Correlations that make electrons heavier are left out.", "These are the figures of the magnetic order that is given, and can change much with that order.", "The remaining notes are on the crystal's structure and ground state.", "r²SCAN puts the magnetic metals Cr, Fe and Co too low in energy beside many of their compounds, so one that has been made can seem unstable, most of all where that element is among its competing phases.", "r²SCAN can give a metal moments that are too large, or that the real one lacks, and can choose the wrong order."], "caution": "The crystal's structure or ground state is in some doubt; see the notes after the results.", "values": {"plasma_frequency_eV": 3.61, "rms_fermi_velocity_1e5_m_per_s": 4.18, "resistivity_times_mean_free_path_1e-16_ohm_m2": 18.5, "lowest_plasma_frequency_eV": 3.39, "highest_plasma_frequency_eV": 3.72, "resistivity_times_mean_free_path_along_best_axis_1e-16_ohm_m2": 18.4, "resistivity_times_mean_free_path_along_worst_axis_1e-16_ohm_m2": 18.6, "spin_polarisation_of_current_percent": 41}, "structure": {"cell": {"a": 8.763, "c": 4.972}, "sites": [["Sr", "2a", 0, 0, 0], ["Co", "8f", 0.25, 0.25, 0.25], ["Al", "8i", 0.3469, 0, 0], ["Al", "8j", 0.2749, 0.5, 0]], "relaxed_in": "r²SCAN", "starting_structure": "a guess, made by putting other elements into a known structure and scaling its cell"}, "ground_state": {"method": "r²SCAN", "program": "dft", "energy_above_hull_meV_per_atom": 125, "magnetic_order": "ferromagnetic", "kind_of_order_is_decided_in_this_method": false}, "notes_on_the_results": {"notes": ["The plasma frequency is 3.72 eV in the ab plane and 3.39 along c, with a root mean square of 3.61.", "The resistivity times λ is 18.6 × 10⁻¹⁶ Ω m² in the ab plane and 18.4 along c, with a harmonic mean of 18.5.", "The mean plasma frequency is 3.03 eV for the majority spin and 1.96 eV for the minority spin, which add in squares. In these sums the two spins have 0.13 and 0.29 states per eV and atom, with root-mean-square velocities of 6.30 and 2.73 × 10⁵ m/s. With one relaxation time, the current's spin polarisation is 41%, in favour of the majority spin.", "The remaining notes are on the crystal's structure and ground state.", "The magnetic order is undecided, since the lowest states are too close to rank with confidence."]}, "run_times": {"this_property": ["r²SCAN single point with band energies, 8 runs (13 atoms, 500 k-points, spin-polarised): from 15 s (bands at 51 k-points) to 25 s (bands at 320 k-points) on 16 vCPUs, summing to 2.8 min.", "BoltzTraP2, band interpolation and Boltzmann transport, 4 runs (13 atoms): from 10 s (14 bands, 51 irreducible k-points) to 20 s (14 bands, 714 irreducible k-points) on 4 vCPUs (AMD EPYC), summing to 55 s.", "Together these used 49 vCPU-minutes."]}}